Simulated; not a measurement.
{"formula": "Ca2CoRh4B4", "space_group": "Fmmm", "property": "orbital make-up of the electronic states", "method": {"name": "r²SCAN, with Löwdin's projections of the states", "program": "our DFT code", "known_error": "In our tests on 61 crystals, our DFT code and VASP agreed within 0.05 eV on a centre and 1 point on a share nine times in ten, but another choice of orbitals often changes a share by 10 to 60% of itself, and typically moves a centre by 0.1 eV, or by 0.3 for an early metal's d and 0.7 for a metal's p."}, "notes": ["Our DFT code projects the states on free atoms' orbitals, made orthogonal by Löwdin's method, and our own script averages over energy, so counts and shares are approximate.", "A shell's centre is the mean energy of the middle 80% of its filled states, over all its element's atoms, and its marks are the means around their 10% and 90% points. Its count includes its share of the bonds, so a formally empty shell has one too.", "Energies are from the Fermi level, and states are counted down to −12 eV, or −17 for B 2p. A shell may have gaps between its marks, so its centre is a mean and needn't be a level. Weight in a distant band can pull a mark far out, and the centre too.", "Densities of states are of both spins, and are converged to about 5%, except beside narrow peaks and in dips. Those at the Fermi level are averaged over about 0.1 eV, so beside a steep edge they take in its tail.", "The rest of the states lies in shells that aren't named, such as most elements' outer s, or in no orbital, as between the atoms. Most metals' empty p shells aren't projected on, so their neighbours' counts and shares take in part of that weight.", "The empty d shell of Ca is projected on for the shares, and not for the counts.", "The d shell of Ca is wide enough to take in part of the neighbours' states, so its weight at the Fermi level can be too high.", "The remaining notes are on the crystal's structure and ground state.", "r²SCAN puts the magnetic metals Cr, Fe and Co too low in energy beside many of their compounds, so one that has been made can seem unstable, most of all where that element is among its competing phases."], "structure": {"cell": {"a": 5.451, "b": 9.355, "c": 11.16}, "sites": [["Ca", "8i", 0, 0, 0.36], ["Co", "4a", 0, 0, 0], ["Rh", "8e", 0.25, 0.25, 0], ["Rh", "8f", 0.25, 0.25, 0.25], ["B", "16m", 0, 0.1512, 0.1289]], "relaxed_in": "r²SCAN", "starting_structure": "a calculated one from the Open Quantum Materials Database"}, "values": {"filled_shells": {"Co 3d": {"electrons_per_atom": 7.9, "centre_eV": -1.61, "lower_mark_eV": -4.0, "upper_mark_eV": -0.6}, "Rh 4d": {"electrons_per_atom": 8.3, "centre_eV": -3.06, "lower_mark_eV": -5.9, "upper_mark_eV": -1.0}, "B 2p": {"electrons_per_atom": 2.5, "centre_eV": -3.61, "lower_mark_eV": -5.9, "upper_mark_eV": -0.8}}, "states_at_the_fermi_level_per_eV_per_atom": 0.35, "mean_states_per_eV_per_atom_in_ranges_from_the_fermi_level": {"−1.5 to 0 eV": 0.84, "−0.3 to 0 eV": 0.5, "0 to 0.3 eV": 0.2, "0 to 1.5 eV": 0.21}, "shares_at_the_fermi_level_percent": {"Rh 4d": 34, "B 2p": 31, "Co 3d": 18, "Ca 3d": 7, "the rest": 11}, "states_at_the_fermi_level_per_eV_per_atom_of_its_element": {"Ca 3d": 0.14, "Co 3d": 0.69, "Rh 4d": 0.32, "B 2p": 0.29}}, "ground_state": {"method": "r²SCAN", "program": "our DFT code", "energy_above_hull_meV_per_atom": 36, "magnetic_order": "none"}, "notes_on_the_results": {"notes": ["Within 1.5 eV of the Fermi level the density of states, per eV and atom and averaged over about 0.1 eV, is highest (1.27) at −0.80 eV. Within 1.5 eV of the Fermi level it is lowest (0.085) at +0.45 eV."]}, "run_times": {"this_property": ["Our DFT code, r²SCAN single point with density of states, 2 runs (11 atoms, 8×8×8 k-mesh, 15×15×15 k-mesh for the density of states): 33 to 40 s each on 16 vCPUs (AMD EPYC).", "Of these, the runs added for the analysis of the shells (methods run: r²SCAN) used 11 vCPU-minutes.", "Of these, the runs added for the analysis of the Fermi level (methods run: r²SCAN) used 8.8 vCPU-minutes.", "A calculation may also rest on runs that weren't added for it."]}}